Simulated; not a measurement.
{"material": "amorphous LaYO₃ on GaN", "family": "amorphous insulators on GaN and silicon carbide", "design": {"channel": "GaN", "host": "Y", "guest": "La", "share": 0.5, "nitrogen": 0}, "what": "one periodic stack of amorphous LaYO₃ and GaN(0001), with two interfaces", "formula": "Ga120La20Y20H18N120O69", "method": "Quenched from the melt with the learned potential PET-MAD, and partly relaxed in r²SCAN with the channel's inner planes held. The barriers use this stack's line-up, HSE06 edges for the channel, and dielectric-dependent PBE0 edges for the vibrating glass. The channel is two mirrored halves, whose backs are capped with hydrogen and face each other across a gap.", "check_against_measurements": {"summary": "Barriers for holes were compared with 18 photoemission values from three groups, mostly of simple oxides on GaN. A change of insulator within one group's values was 0.63 eV off, against 1.03 eV for predicting no change, but among the metal oxides alone it was hardly better than predicting no change. Barriers for electrons failed the same check (1.6 eV off, no better than no change), and oxynitrides, the interface's own dipole and the other properties are unchecked.", "properties": {"barrier for holes": {"bar": "missed, with an error in a change of 0.63 eV, where 0.5 was allowed and predicting no change gives 1.03", "least_change_taken_as_resolved": "0.65 eV"}}, "failed": {"barrier for electrons": "an error in a change of 1.63 eV, against a bar of 0.50 and 1.60 for predicting no change"}}, "caveats": ["The hybrid's gaps of these glasses can miss those of real films by about 2 eV either way. Silica's is 9.9 eV against a measured 8.9 (Afanas'ev and Stesmans, 2000), and MgO's barriers on GaN are 2.3 eV for holes and 0.1 for electrons, against a measured 1.2 and 2.8 (Supardan and colleagues, 2019)."], "caution": "Some of these results are doubtful; see the notes after them.", "against_photoemission": "This very pair wasn't compared. In the check's La₂O₃ on GaN, the barrier for holes is 0.97 eV below one group's measured value. This design may miss by another amount.", "quench_ps": 13.8, "barriers_ev": {"electrons": 1.665, "holes": 0.566}, "r2scan_gap_at_one_k_point_ev": 2.206, "largest_force_left_ev_angstrom": 0.429, "structure_from_learned_potential": {"lattice_angstrom": [[9.567, 5.524, 0.0], [-9.567, 5.524, 0.0], [0.0, 0.0, 48.379]], "sites_fractional": [["Ga", 0.0046, 0.4994, 0.5809], ["Ga", 0.1786, 0.8384, 0.5817], ["Ga", 0.9934, 0.9931, 0.5839], ["Ga", 0.1716, 0.3336, 0.5779], ["Ga", 0.3391, 0.6664, 0.572], ["Ga", 0.3363, 0.1682, 0.5835], ["Ga", 0.5005, 0.5162, 0.5793], ["Ga", 0.6469, 0.8075, 0.5782], ["Ga", 0.5124, 0.9989, 0.579], ["Ga", 0.6692, 0.3326, 0.5822], ["Ga", 0.835, 0.6642, 0.5807], ["Ga", 0.8366, 0.1664, 0.5787], ["N", 0.1701, 0.6675, 0.5669], ["N", 0.3438, 0.0052, 0.5681], ["N", 0.1636, 0.1588, 0.5683], ["N", 0.3335, 0.499, 0.5632], ["N", 0.5006, 0.8325, 0.5633], ["N", 0.5009, 0.3407, 0.57], ["N", 0.6753, 0.6628, 0.5642], ["N", 0.823, 0.9864, 0.5687], ["N", 0.6709, 0.1702, 0.5663], ["N", 0.8372, 0.4982, 0.5677], ["N", 0.0059, 0.8332, 0.569], ["N", 0.0046, 0.3346, 0.5663], ["Ga", 0.165, 0.6668, 0.5258], ["Ga", 0.3346, 0.0011, 0.5272], ["Ga", 0.1662, 0.1642, 0.5273], ["Ga", 0.3335, 0.4985, 0.5239], ["Ga", 0.5015, 0.835, 0.5238], ["Ga", 0.5001, 0.334, 0.5278], ["Ga", 0.6682, 0.666, 0.525], ["Ga", 0.8326, 0.9978, 0.5271], ["Ga", 0.6673, 0.1679, 0.5262], ["Ga", 0.8332, 0.4995, 0.527], ["Ga", 0.0005, 0.8337, 0.5276], ["Ga", 0.0007, 0.3341, 0.5261], ["N", 0.0, 0.5, 0.513], ["N", 0.1667, 0.8333, 0.513], ["N", 0.0, 0.0, 0.513], ["N", 0.1667, 0.3333, 0.513], ["N", 0.3333, 0.6667, 0.513], ["N", 0.3333, 0.1667, 0.513], ["N", 0.5, 0.5, 0.513], ["N", 0.6667, 0.8333, 0.513], ["N", 0.5, 0.0, 0.513], ["N", 0.6667, 0.3333, 0.513], ["N", 0.8333, 0.6667, 0.513], ["N", 0.8333, 0.1667, 0.513], ["Ga", 0.0, 0.5, 0.4726], ["Ga", 0.1667, 0.8333, 0.4726], ["Ga", 0.0, 0.0, 0.4726], ["Ga", 0.1667, 0.3333, 0.4726], ["Ga", 0.3333, 0.6667, 0.4726], ["Ga", 0.3333, 0.1667, 0.4726], ["Ga", 0.5, 0.5, 0.4726], ["Ga", 0.6667, 0.8333, 0.4726], ["Ga", 0.5, 0.0, 0.4726], ["Ga", 0.6667, 0.3333, 0.4726], ["Ga", 0.8333, 0.6667, 0.4726], ["Ga", 0.8333, 0.1667, 0.4726], ["N", 0.1667, 0.6667, 0.4594], ["N", 0.3333, 1.0, 0.4594], ["N", 0.1667, 0.1667, 0.4594], ["N", 0.3333, 0.5, 0.4594], ["N", 0.5, 0.8333, 0.4594], ["N", 0.5, 0.3333, 0.4594], ["N", 0.6667, 0.6667, 0.4594], ["N", 0.8333, 1.0, 0.4594], ["N", 0.6667, 0.1667, 0.4594], ["N", 0.8333, 0.5, 0.4594], ["N", 0.0, 0.8333, 0.4594], ["N", 1.0, 0.3333, 0.4594], ["Ga", 0.1667, 0.6667, 0.4189], ["Ga", 0.3333, 1.0, 0.4189], ["Ga", 0.1667, 0.1667, 0.4189], ["Ga", 0.3333, 0.5, 0.4189], ["Ga", 0.5, 0.8333, 0.4189], ["Ga", 0.5, 0.3333, 0.4189], ["Ga", 0.6667, 0.6667, 0.4189], ["Ga", 0.8333, 1.0, 0.4189], ["Ga", 0.6667, 0.1667, 0.4189], ["Ga", 0.8333, 0.5, 0.4189], ["Ga", 0.0, 0.8333, 0.4189], ["Ga", 1.0, 0.3333, 0.4189], ["N", 0.0, 0.5, 0.4057], ["N", 0.1667, 0.8333, 0.4057], ["N", 0.0, 0.0, 0.4057], ["N", 0.1667, 0.3333, 0.4057], ["N", 0.3333, 0.6667, 0.4057], ["N", 0.3333, 0.1667, 0.4057], ["N", 0.5, 0.5, 0.4057], ["N", 0.6667, 0.8333, 0.4057], ["N", 0.5, 0.0, 0.4057], ["N", 0.6667, 0.3333, 0.4057], ["N", 0.8333, 0.6667, 0.4057], ["N", 0.8333, 0.1667, 0.4057], ["Ga", 0.0, 0.5, 0.3652], ["Ga", 0.1667, 0.8333, 0.3652], ["Ga", 0.0, 0.0, 0.3652], ["Ga", 0.1667, 0.3333, 0.3652], ["Ga", 0.3333, 0.6667, 0.3652], ["Ga", 0.3333, 0.1667, 0.3652], ["Ga", 0.5, 0.5, 0.3652], ["Ga", 0.6667, 0.8333, 0.3652], ["Ga", 0.5, 0.0, 0.3652], ["Ga", 0.6667, 0.3333, 0.3652], ["Ga", 0.8333, 0.6667, 0.3652], ["Ga", 0.8333, 0.1667, 0.3652], ["N", 0.1667, 0.6667, 0.352], ["N", 0.3333, 1.0, 0.352], ["N", 0.1667, 0.1667, 0.352], ["N", 0.3333, 0.5, 0.352], ["N", 0.5, 0.8333, 0.352], ["N", 0.5, 0.3333, 0.352], ["N", 0.6667, 0.6667, 0.352], ["N", 0.8333, 1.0, 0.352], ["N", 0.6667, 0.1667, 0.352], ["N", 0.8333, 0.5, 0.352], ["N", 0.0, 0.8333, 0.352], ["N", 1.0, 0.3333, 0.352], ["H", 0.3333, 1.0, 0.3309], ["H", 0.1667, 0.1667, 0.3309], ["H", 0.3333, 0.5, 0.3309], ["H", 0.5, 0.8333, 0.3309], ["H", 0.6667, 0.6667, 0.3309], ["H", 0.6667, 0.1667, 0.3309], ["H", 0.8333, 0.5, 0.3309], ["H", 0.0, 0.8333, 0.3309], ["H", 1.0, 0.3333, 0.3309], ["Ga", 0.9943, 0.4949, 0.9992], ["Ga", 0.1692, 0.8386, 0.0073], ["Ga", 0.0163, 0.0051, 0.9986], ["Ga", 0.1612, 0.3286, 0.001], ["Ga", 0.333, 0.6668, 0.9985], ["Ga", 0.3369, 0.1774, 0.9952], ["Ga", 0.5096, 0.5068, 0.9992], ["Ga", 0.6752, 0.8372, 0.999], ["Ga", 0.5037, 0.0012, 0.0001], ["Ga", 0.67, 0.3414, 0.0003], ["Ga", 0.842, 0.6705, 0.9986], ["Ga", 0.8354, 0.1675, 0.0085], ["N", 0.1658, 0.6667, 0.0122], ["N", 0.3378, 0.0076, 0.0119], ["N", 0.174, 0.17, 0.0135], ["N", 0.334, 0.5003, 0.0117], ["N", 0.5032, 0.8327, 0.0123], ["N", 0.5004, 0.3362, 0.013], ["N", 0.6758, 0.6728, 0.0129], ["N", 0.8437, 0.0031, 0.0129], ["N", 0.6682, 0.1701, 0.0137], ["N", 0.8364, 0.5042, 0.0139], ["N", 0.0017, 0.8349, 0.0148], ["N", 0.0003, 0.336, 0.0152], ["Ga", 0.1666, 0.6649, 0.0539], ["Ga", 0.3356, 0.004, 0.0537], ["Ga", 0.1683, 0.1667, 0.0534], ["Ga", 0.3343, 0.5001, 0.0529], ["Ga", 0.5005, 0.8326, 0.0531], ["Ga", 0.499, 0.3335, 0.053], ["Ga", 0.6678, 0.6668, 0.0532], ["Ga", 0.8347, 0.9978, 0.0542], ["Ga", 0.6652, 0.1678, 0.0546], ["Ga", 0.8337, 0.501, 0.0536], ["Ga", 0.9979, 0.8328, 0.0547], ["Ga", 0.0021, 0.3356, 0.0553], ["N", 0.0, 0.5, 0.0669], ["N", 0.1667, 0.8333, 0.0669], ["N", 0.0, 0.0, 0.0669], ["N", 0.1667, 0.3333, 0.0669], ["N", 0.3333, 0.6667, 0.0669], ["N", 0.3333, 0.1667, 0.0669], ["N", 0.5, 0.5, 0.0669], ["N", 0.6667, 0.8333, 0.0669], ["N", 0.5, 0.0, 0.0669], ["N", 0.6667, 0.3333, 0.0669], ["N", 0.8333, 0.6667, 0.0669], ["N", 0.8333, 0.1667, 0.0669], ["Ga", 0.0, 0.5, 0.1074], ["Ga", 0.1667, 0.8333, 0.1074], ["Ga", 0.0, 0.0, 0.1074], ["Ga", 0.1667, 0.3333, 0.1074], ["Ga", 0.3333, 0.6667, 0.1074], ["Ga", 0.3333, 0.1667, 0.1074], ["Ga", 0.5, 0.5, 0.1074], ["Ga", 0.6667, 0.8333, 0.1074], ["Ga", 0.5, 0.0, 0.1074], ["Ga", 0.6667, 0.3333, 0.1074], ["Ga", 0.8333, 0.6667, 0.1074], ["Ga", 0.8333, 0.1667, 0.1074], ["N", 0.1667, 0.6667, 0.1206], ["N", 0.3333, 1.0, 0.1206], ["N", 0.1667, 0.1667, 0.1206], ["N", 0.3333, 0.5, 0.1206], ["N", 0.5, 0.8333, 0.1206], ["N", 0.5, 0.3333, 0.1206], ["N", 0.6667, 0.6667, 0.1206], ["N", 0.8333, 1.0, 0.1206], ["N", 0.6667, 0.1667, 0.1206], ["N", 0.8333, 0.5, 0.1206], ["N", 0.0, 0.8333, 0.1206], ["N", 1.0, 0.3333, 0.1206], ["Ga", 0.1667, 0.6667, 0.1611], ["Ga", 0.3333, 1.0, 0.1611], ["Ga", 0.1667, 0.1667, 0.1611], ["Ga", 0.3333, 0.5, 0.1611], ["Ga", 0.5, 0.8333, 0.1611], ["Ga", 0.5, 0.3333, 0.1611], ["Ga", 0.6667, 0.6667, 0.1611], ["Ga", 0.8333, 1.0, 0.1611], ["Ga", 0.6667, 0.1667, 0.1611], ["Ga", 0.8333, 0.5, 0.1611], ["Ga", 0.0, 0.8333, 0.1611], ["Ga", 1.0, 0.3333, 0.1611], ["N", 0.0, 0.5, 0.1743], ["N", 0.1667, 0.8333, 0.1743], ["N", 0.0, 0.0, 0.1743], ["N", 0.1667, 0.3333, 0.1743], ["N", 0.3333, 0.6667, 0.1743], ["N", 0.3333, 0.1667, 0.1743], ["N", 0.5, 0.5, 0.1743], ["N", 0.6667, 0.8333, 0.1743], ["N", 0.5, 0.0, 0.1743], ["N", 0.6667, 0.3333, 0.1743], ["N", 0.8333, 0.6667, 0.1743], ["N", 0.8333, 0.1667, 0.1743], ["Ga", 0.0, 0.5, 0.2147], ["Ga", 0.1667, 0.8333, 0.2147], ["Ga", 0.0, 0.0, 0.2147], ["Ga", 0.1667, 0.3333, 0.2147], ["Ga", 0.3333, 0.6667, 0.2147], ["Ga", 0.3333, 0.1667, 0.2147], ["Ga", 0.5, 0.5, 0.2147], ["Ga", 0.6667, 0.8333, 0.2147], ["Ga", 0.5, 0.0, 0.2147], ["Ga", 0.6667, 0.3333, 0.2147], ["Ga", 0.8333, 0.6667, 0.2147], ["Ga", 0.8333, 0.1667, 0.2147], ["N", 0.1667, 0.6667, 0.228], ["N", 0.3333, 1.0, 0.228], ["N", 0.1667, 0.1667, 0.228], ["N", 0.3333, 0.5, 0.228], ["N", 0.5, 0.8333, 0.228], ["N", 0.5, 0.3333, 0.228], ["N", 0.6667, 0.6667, 0.228], ["N", 0.8333, 1.0, 0.228], ["N", 0.6667, 0.1667, 0.228], ["N", 0.8333, 0.5, 0.228], ["N", 0.0, 0.8333, 0.228], ["N", 1.0, 0.3333, 0.228], ["H", 0.3333, 1.0, 0.2491], ["H", 0.1667, 0.1667, 0.2491], ["H", 0.3333, 0.5, 0.2491], ["H", 0.5, 0.8333, 0.2491], ["H", 0.6667, 0.6667, 0.2491], ["H", 0.6667, 0.1667, 0.2491], ["H", 0.8333, 0.5, 0.2491], ["H", 0.0, 0.8333, 0.2491], ["H", 1.0, 0.3333, 0.2491], ["La", 0.8194, 0.5307, 0.7121], ["Y", 0.1694, 0.3363, 0.6998], ["O", 0.8382, 0.5041, 0.7622], ["Y", 0.9499, 0.2657, 0.9335], ["O", 0.8742, 0.6841, 0.9608], ["La", 0.0022, 0.9431, 0.6979], ["O", 0.5363, 0.8988, 0.89], ["O", 0.547, 0.1793, 0.8606], ["O", 0.2501, 0.9694, 0.8385], ["La", 0.4134, 0.0001, 0.6454], ["O", 0.2457, 0.2109, 0.8798], ["O", 0.9755, 0.3214, 0.7698], ["Y", 0.3871, 0.9613, 0.8756], ["O", 0.9795, 0.0929, 0.9202], ["O", 0.3682, 0.4828, 0.6711], ["O", 0.8143, 0.6569, 0.6191], ["O", 0.5111, 0.8544, 0.7209], ["O", 0.4226, 0.6626, 0.7722], ["O", 0.3484, 0.0159, 0.9143], ["O", 0.6298, 0.5254, 0.6924], ["O", 0.2401, 0.7775, 0.7518], ["Y", 0.0048, 0.6889, 0.641], ["O", 0.0249, 0.5157, 0.6195], ["O", 0.976, 0.4652, 0.9622], ["La", 0.7191, 0.061, 0.7068], ["O", 0.7044, 0.8664, 0.9615], ["Y", 0.2798, 0.7893, 0.7037], ["O", 0.2413, 0.3483, 0.7455], ["O", 0.3501, 0.2017, 0.9572], ["O", 0.8386, 0.4988, 0.6637], ["La", 0.3844, 0.1597, 0.7252], ["Y", 0.5406, 0.1818, 0.9364], ["La", 0.0369, 0.1451, 0.7635], ["O", 0.6528, 0.617, 0.7969], ["La", 0.2056, 0.5028, 0.8712], ["O", 0.3187, 0.6626, 0.9601], ["Y", 0.7662, 0.3409, 0.8801], ["O", 0.2387, 0.373, 0.6133], ["O", 0.7011, 0.1109, 0.6624], ["La", 0.4073, 0.4913, 0.8004], ["O", 0.2283, 0.7233, 0.8675], ["La", 0.4914, 0.1313, 0.8138], ["O", 0.4281, 0.5456, 0.8457], ["La", 0.5936, 0.7479, 0.8709], ["O", 0.1161, 0.4579, 0.9151], ["O", 0.8821, 0.5482, 0.9051], ["La", 0.1875, 0.5368, 0.7574], ["O", 0.9775, 0.9986, 0.6226], ["La", 0.6309, 0.4803, 0.6455], ["O", 0.7439, 0.2166, 0.917], ["La", 0.0389, 0.8, 0.7646], ["O", 0.5213, 0.6611, 0.6065], ["Y", 0.1877, 0.08, 0.9232], ["O", 0.0619, 0.9814, 0.9637], ["O", 0.9615, 0.1262, 0.7163], ["O", 0.9587, 0.3675, 0.8605], ["O", 0.8017, 0.8395, 0.8445], ["La", 0.3157, 0.4549, 0.9406], ["Y", 0.6959, 0.5296, 0.9356], ["Y", 0.76, 0.2722, 0.7626], ["Y", 0.4865, 0.8849, 0.7664], ["O", 0.2032, 0.8309, 0.6193], ["O", 0.2068, 0.5582, 0.71], ["La", 0.5151, 0.8363, 0.9361], ["Y", 0.1707, 0.1168, 0.839], ["O", 0.5766, 0.3566, 0.9075], ["Y", 0.7602, 0.8477, 0.8005], ["O", 0.8614, 0.1741, 0.6157], ["O", 0.0412, 0.8585, 0.9087], ["O", 0.7216, 0.9981, 0.7735], ["Y", 0.9763, 0.3357, 0.817], ["O", 0.5167, 0.0065, 0.9628], ["O", 0.7343, 0.7156, 0.9042], ["O", 0.3968, 0.0237, 0.6944], ["O", 0.8971, 0.7627, 0.728], ["O", 0.2015, 0.163, 0.6827], ["O", 0.7348, 0.875, 0.6775], ["O", 0.6739, 0.3246, 0.6204], ["Y", 0.8612, 0.322, 0.6451], ["O", 0.9684, 0.934, 0.7876], ["Y", 0.7381, 0.9729, 0.6364], ["O", 0.0817, 0.2162, 0.8138], ["La", 0.9089, 0.7242, 0.8715], ["O", 0.7296, 0.5009, 0.8529], ["O", 0.7491, 0.3051, 0.8081], ["Y", 0.1616, 0.1896, 0.6392], ["O", 0.43, 0.8966, 0.8107], ["O", 0.379, 0.2677, 0.8213], ["O", 0.9964, 0.6907, 0.813], ["O", 0.5139, 0.1212, 0.7627], ["La", 0.481, 0.3712, 0.8675], ["La", 0.2596, 0.5558, 0.6415], ["O", 0.7413, 0.2823, 0.7179], ["Y", 0.7846, 0.5254, 0.8073], ["O", 0.3329, 0.1575, 0.6219], ["La", 0.0678, 0.6431, 0.933], ["O", 0.3849, 0.7712, 0.6658], ["O", 0.0646, 0.3333, 0.6609], ["O", 0.6662, 0.3584, 0.9634], ["O", 0.0894, 0.7813, 0.6814], ["O", 0.1623, 0.0188, 0.7383], ["O", 0.5505, 0.9612, 0.6144], ["La", 0.5279, 0.6783, 0.6963], ["O", 0.5303, 0.5393, 0.9615], ["Y", 0.2127, 0.7497, 0.8237], ["Y", 0.8793, 0.879, 0.9359], ["O", 0.1763, 0.533, 0.8132], ["O", 0.1177, 0.2996, 0.9644], ["O", 0.4137, 0.5917, 0.9026]]}, "structure_after_r2scan": {"lattice_angstrom": [[9.567, 5.524, 0.0], [-9.567, 5.524, 0.0], [0.0, 0.0, 48.379]], "sites_fractional": [["Ga", 0.008, 0.501, 0.5817], ["Ga", 0.1748, 0.8384, 0.5814], ["Ga", 0.9924, 0.9915, 0.5841], ["Ga", 0.1717, 0.3327, 0.5787], ["Ga", 0.3482, 0.667, 0.576], ["Ga", 0.3351, 0.1683, 0.5842], ["Ga", 0.4963, 0.5133, 0.5787], ["Ga", 0.6498, 0.8127, 0.5765], ["Ga", 0.5098, 0.9977, 0.5793], ["Ga", 0.6705, 0.3308, 0.5816], ["Ga", 0.8351, 0.6632, 0.5809], ["Ga", 0.8358, 0.1648, 0.5788], ["N", 0.1759, 0.6692, 0.5681], ["N", 0.3425, 0.0057, 0.5682], ["N", 0.163, 0.158, 0.5685], ["N", 0.3303, 0.4966, 0.5631], ["N", 0.501, 0.834, 0.563], ["N", 0.5015, 0.34, 0.57], ["N", 0.6729, 0.6618, 0.5649], ["N", 0.825, 0.9875, 0.5681], ["N", 0.6701, 0.1676, 0.5661], ["N", 0.8391, 0.4983, 0.5677], ["N", 0.0027, 0.832, 0.5683], ["N", 0.0042, 0.3337, 0.5668], ["Ga", 0.1672, 0.667, 0.5269], ["Ga", 0.3346, 0.0013, 0.5274], ["Ga", 0.1661, 0.1644, 0.5276], ["Ga", 0.3327, 0.499, 0.5242], ["Ga", 0.5001, 0.8343, 0.524], ["Ga", 0.4998, 0.3338, 0.5279], ["Ga", 0.6681, 0.6657, 0.5252], ["Ga", 0.8331, 0.9983, 0.5269], ["Ga", 0.667, 0.1671, 0.5263], ["Ga", 0.834, 0.4997, 0.5272], ["Ga", 0.0001, 0.8336, 0.5275], ["Ga", 0.001, 0.3344, 0.5266], ["N", 0.0, 0.5, 0.513], ["N", 0.1667, 0.8333, 0.513], ["N", 0.0, 0.0, 0.513], ["N", 0.1667, 0.3333, 0.513], ["N", 0.3333, 0.6667, 0.513], ["N", 0.3333, 0.1667, 0.513], ["N", 0.5, 0.5, 0.513], ["N", 0.6667, 0.8333, 0.513], ["N", 0.5, 0.0, 0.513], ["N", 0.6667, 0.3333, 0.513], ["N", 0.8333, 0.6667, 0.513], ["N", 0.8333, 0.1667, 0.513], ["Ga", 0.0, 0.5, 0.4726], ["Ga", 0.1667, 0.8333, 0.4726], ["Ga", 0.0, 0.0, 0.4726], ["Ga", 0.1667, 0.3333, 0.4726], ["Ga", 0.3333, 0.6667, 0.4726], ["Ga", 0.3333, 0.1667, 0.4726], ["Ga", 0.5, 0.5, 0.4726], ["Ga", 0.6667, 0.8333, 0.4726], ["Ga", 0.5, 0.0, 0.4726], ["Ga", 0.6667, 0.3333, 0.4726], ["Ga", 0.8333, 0.6667, 0.4726], ["Ga", 0.8333, 0.1667, 0.4726], ["N", 0.1667, 0.6667, 0.4594], ["N", 0.3333, 1.0, 0.4594], ["N", 0.1667, 0.1667, 0.4594], ["N", 0.3333, 0.5, 0.4594], ["N", 0.5, 0.8333, 0.4594], ["N", 0.5, 0.3333, 0.4594], ["N", 0.6667, 0.6667, 0.4594], ["N", 0.8333, 1.0, 0.4594], ["N", 0.6667, 0.1667, 0.4594], ["N", 0.8333, 0.5, 0.4594], ["N", 0.0, 0.8333, 0.4594], ["N", 1.0, 0.3333, 0.4594], ["Ga", 0.1667, 0.6667, 0.4189], ["Ga", 0.3333, 1.0, 0.4189], ["Ga", 0.1667, 0.1667, 0.4189], ["Ga", 0.3333, 0.5, 0.4189], ["Ga", 0.5, 0.8333, 0.4189], ["Ga", 0.5, 0.3333, 0.4189], ["Ga", 0.6667, 0.6667, 0.4189], ["Ga", 0.8333, 1.0, 0.4189], ["Ga", 0.6667, 0.1667, 0.4189], ["Ga", 0.8333, 0.5, 0.4189], ["Ga", 0.0, 0.8333, 0.4189], ["Ga", 1.0, 0.3333, 0.4189], ["N", 0.0, 0.5, 0.4057], ["N", 0.1667, 0.8333, 0.4057], ["N", 0.0, 0.0, 0.4057], ["N", 0.1667, 0.3333, 0.4057], ["N", 0.3333, 0.6667, 0.4057], ["N", 0.3333, 0.1667, 0.4057], ["N", 0.5, 0.5, 0.4057], ["N", 0.6667, 0.8333, 0.4057], ["N", 0.5, 0.0, 0.4057], ["N", 0.6667, 0.3333, 0.4057], ["N", 0.8333, 0.6667, 0.4057], ["N", 0.8333, 0.1667, 0.4057], ["Ga", 0.0, 0.5, 0.3652], ["Ga", 0.1667, 0.8333, 0.3652], ["Ga", 0.0, 0.0, 0.3652], ["Ga", 0.1667, 0.3333, 0.3652], ["Ga", 0.3333, 0.6667, 0.3652], ["Ga", 0.3333, 0.1667, 0.3652], ["Ga", 0.5, 0.5, 0.3652], ["Ga", 0.6667, 0.8333, 0.3652], ["Ga", 0.5, 0.0, 0.3652], ["Ga", 0.6667, 0.3333, 0.3652], ["Ga", 0.8333, 0.6667, 0.3652], ["Ga", 0.8333, 0.1667, 0.3652], ["N", 0.1667, 0.6667, 0.352], ["N", 0.3333, 1.0, 0.352], ["N", 0.1667, 0.1667, 0.352], ["N", 0.3333, 0.5, 0.352], ["N", 0.5, 0.8333, 0.352], ["N", 0.5, 0.3333, 0.352], ["N", 0.6667, 0.6667, 0.352], ["N", 0.8333, 1.0, 0.352], ["N", 0.6667, 0.1667, 0.352], ["N", 0.8333, 0.5, 0.352], ["N", 0.0, 0.8333, 0.352], ["N", 1.0, 0.3333, 0.352], ["H", 0.3333, 1.0, 0.3309], ["H", 0.1667, 0.1667, 0.3309], ["H", 0.3333, 0.5, 0.3309], ["H", 0.5, 0.8333, 0.3309], ["H", 0.6667, 0.6667, 0.3309], ["H", 0.6667, 0.1667, 0.3309], ["H", 0.8333, 0.5, 0.3309], ["H", 0.0, 0.8333, 0.3309], ["H", 1.0, 0.3333, 0.3309], ["Ga", 0.9914, 0.4951, 0.9984], ["Ga", 0.1651, 0.8377, 0.0065], ["Ga", 0.0101, 0.0028, 0.9983], ["Ga", 0.156, 0.3268, 0.9997], ["Ga", 0.3314, 0.6699, 0.998], ["Ga", 0.3323, 0.1759, 0.9958], ["Ga", 0.5034, 0.5046, 0.9985], ["Ga", 0.6693, 0.8361, 0.9986], ["Ga", 0.5007, 0.0035, 0.0019], ["Ga", 0.6667, 0.3417, 0.9994], ["Ga", 0.8358, 0.6685, 0.9978], ["Ga", 0.8332, 0.1677, 0.0077], ["N", 0.1633, 0.6667, 0.0121], ["N", 0.3328, 0.0066, 0.0128], ["N", 0.1685, 0.1687, 0.0133], ["N", 0.329, 0.5002, 0.0112], ["N", 0.5003, 0.8339, 0.0128], ["N", 0.497, 0.3358, 0.0129], ["N", 0.6704, 0.6714, 0.0125], ["N", 0.839, 0.002, 0.0127], ["N", 0.6677, 0.1726, 0.014], ["N", 0.8334, 0.5041, 0.0135], ["N", 0.9971, 0.8328, 0.0144], ["N", 0.9979, 0.3363, 0.0149], ["Ga", 0.1662, 0.6649, 0.0535], ["Ga", 0.3342, 0.0033, 0.0538], ["Ga", 0.1677, 0.1669, 0.053], ["Ga", 0.3333, 0.4998, 0.0523], ["Ga", 0.5001, 0.8323, 0.0532], ["Ga", 0.4988, 0.3336, 0.0528], ["Ga", 0.6673, 0.6666, 0.0527], ["Ga", 0.8343, 0.9979, 0.0538], ["Ga", 0.6658, 0.1686, 0.0545], ["Ga", 0.8332, 0.501, 0.0531], ["Ga", 0.9972, 0.8324, 0.0543], ["Ga", 0.0019, 0.3357, 0.0547], ["N", 0.0, 0.5, 0.0669], ["N", 0.1667, 0.8333, 0.0669], ["N", 0.0, 0.0, 0.0669], ["N", 0.1667, 0.3333, 0.0669], ["N", 0.3333, 0.6667, 0.0669], ["N", 0.3333, 0.1667, 0.0669], ["N", 0.5, 0.5, 0.0669], ["N", 0.6667, 0.8333, 0.0669], ["N", 0.5, 0.0, 0.0669], ["N", 0.6667, 0.3333, 0.0669], ["N", 0.8333, 0.6667, 0.0669], ["N", 0.8333, 0.1667, 0.0669], ["Ga", 0.0, 0.5, 0.1074], ["Ga", 0.1667, 0.8333, 0.1074], ["Ga", 0.0, 0.0, 0.1074], ["Ga", 0.1667, 0.3333, 0.1074], ["Ga", 0.3333, 0.6667, 0.1074], ["Ga", 0.3333, 0.1667, 0.1074], ["Ga", 0.5, 0.5, 0.1074], ["Ga", 0.6667, 0.8333, 0.1074], ["Ga", 0.5, 0.0, 0.1074], ["Ga", 0.6667, 0.3333, 0.1074], ["Ga", 0.8333, 0.6667, 0.1074], ["Ga", 0.8333, 0.1667, 0.1074], ["N", 0.1667, 0.6667, 0.1206], ["N", 0.3333, 1.0, 0.1206], ["N", 0.1667, 0.1667, 0.1206], ["N", 0.3333, 0.5, 0.1206], ["N", 0.5, 0.8333, 0.1206], ["N", 0.5, 0.3333, 0.1206], ["N", 0.6667, 0.6667, 0.1206], ["N", 0.8333, 1.0, 0.1206], ["N", 0.6667, 0.1667, 0.1206], ["N", 0.8333, 0.5, 0.1206], ["N", 0.0, 0.8333, 0.1206], ["N", 1.0, 0.3333, 0.1206], ["Ga", 0.1667, 0.6667, 0.1611], ["Ga", 0.3333, 1.0, 0.1611], ["Ga", 0.1667, 0.1667, 0.1611], ["Ga", 0.3333, 0.5, 0.1611], ["Ga", 0.5, 0.8333, 0.1611], ["Ga", 0.5, 0.3333, 0.1611], ["Ga", 0.6667, 0.6667, 0.1611], ["Ga", 0.8333, 1.0, 0.1611], ["Ga", 0.6667, 0.1667, 0.1611], ["Ga", 0.8333, 0.5, 0.1611], ["Ga", 0.0, 0.8333, 0.1611], ["Ga", 1.0, 0.3333, 0.1611], ["N", 0.0, 0.5, 0.1743], ["N", 0.1667, 0.8333, 0.1743], ["N", 0.0, 0.0, 0.1743], ["N", 0.1667, 0.3333, 0.1743], ["N", 0.3333, 0.6667, 0.1743], ["N", 0.3333, 0.1667, 0.1743], ["N", 0.5, 0.5, 0.1743], ["N", 0.6667, 0.8333, 0.1743], ["N", 0.5, 0.0, 0.1743], ["N", 0.6667, 0.3333, 0.1743], ["N", 0.8333, 0.6667, 0.1743], ["N", 0.8333, 0.1667, 0.1743], ["Ga", 0.0, 0.5, 0.2147], ["Ga", 0.1667, 0.8333, 0.2147], ["Ga", 0.0, 0.0, 0.2147], ["Ga", 0.1667, 0.3333, 0.2147], ["Ga", 0.3333, 0.6667, 0.2147], ["Ga", 0.3333, 0.1667, 0.2147], ["Ga", 0.5, 0.5, 0.2147], ["Ga", 0.6667, 0.8333, 0.2147], ["Ga", 0.5, 0.0, 0.2147], ["Ga", 0.6667, 0.3333, 0.2147], ["Ga", 0.8333, 0.6667, 0.2147], ["Ga", 0.8333, 0.1667, 0.2147], ["N", 0.1667, 0.6667, 0.228], ["N", 0.3333, 1.0, 0.228], ["N", 0.1667, 0.1667, 0.228], ["N", 0.3333, 0.5, 0.228], ["N", 0.5, 0.8333, 0.228], ["N", 0.5, 0.3333, 0.228], ["N", 0.6667, 0.6667, 0.228], ["N", 0.8333, 1.0, 0.228], ["N", 0.6667, 0.1667, 0.228], ["N", 0.8333, 0.5, 0.228], ["N", 0.0, 0.8333, 0.228], ["N", 1.0, 0.3333, 0.228], ["H", 0.3333, 1.0, 0.2491], ["H", 0.1667, 0.1667, 0.2491], ["H", 0.3333, 0.5, 0.2491], ["H", 0.5, 0.8333, 0.2491], ["H", 0.6667, 0.6667, 0.2491], ["H", 0.6667, 0.1667, 0.2491], ["H", 0.8333, 0.5, 0.2491], ["H", 0.0, 0.8333, 0.2491], ["H", 1.0, 0.3333, 0.2491], ["La", 0.8274, 0.5305, 0.7094], ["Y", 0.1389, 0.3309, 0.7025], ["O", 0.8332, 0.5079, 0.7618], ["Y", 0.9352, 0.2655, 0.9316], ["O", 0.8554, 0.6793, 0.9598], ["La", 0.9601, 0.9309, 0.6976], ["O", 0.4769, 0.854, 0.8889], ["O", 0.5132, 0.1531, 0.861], ["O", 0.2138, 0.9499, 0.8378], ["La", 0.3927, 0.994, 0.6455], ["O", 0.2155, 0.1684, 0.8789], ["O", 0.9235, 0.2934, 0.7709], ["Y", 0.3439, 0.9414, 0.876], ["O", 0.9631, 0.0891, 0.9204], ["O", 0.3534, 0.5047, 0.6825], ["O", 0.8147, 0.6522, 0.6191], ["O", 0.4753, 0.8294, 0.7197], ["O", 0.3707, 0.6391, 0.771], ["O", 0.3301, 0.9925, 0.9174], ["O", 0.6244, 0.5092, 0.6897], ["O", 0.1988, 0.7665, 0.7526], ["Y", 0.0043, 0.6857, 0.6424], ["O", 0.0278, 0.5147, 0.6201], ["O", 0.9718, 0.4663, 0.9616], ["La", 0.6833, 0.0524, 0.7073], ["O", 0.6907, 0.8678, 0.9613], ["Y", 0.2468, 0.7673, 0.7042], ["O", 0.1983, 0.3354, 0.7485], ["O", 0.335, 0.1912, 0.958], ["O", 0.8345, 0.4874, 0.6622], ["La", 0.335, 0.1345, 0.7247], ["Y", 0.519, 0.1821, 0.9368], ["La", 0.9918, 0.1246, 0.764], ["O", 0.6147, 0.5928, 0.7935], ["La", 0.1681, 0.4887, 0.868], ["O", 0.3238, 0.6805, 0.9597], ["Y", 0.7272, 0.3214, 0.8799], ["O", 0.2377, 0.3683, 0.6142], ["O", 0.6907, 0.1068, 0.6624], ["La", 0.3638, 0.4629, 0.797], ["O", 0.1765, 0.7044, 0.8669], ["La", 0.457, 0.1132, 0.8138], ["O", 0.3876, 0.5331, 0.8414], ["La", 0.5557, 0.7165, 0.8705], ["O", 0.1033, 0.4611, 0.9138], ["O", 0.8547, 0.536, 0.9041], ["La", 0.1275, 0.5189, 0.7593], ["O", 0.9718, 0.9948, 0.6225], ["La", 0.6296, 0.4657, 0.6442], ["O", 0.7174, 0.1962, 0.9173], ["La", 0.9872, 0.7781, 0.7634], ["O", 0.4994, 0.6601, 0.605], ["Y", 0.1691, 0.069, 0.9235], ["O", 0.0439, 0.9728, 0.9632], ["O", 0.9256, 0.1188, 0.7156], ["O", 0.92, 0.3408, 0.8616], ["O", 0.7581, 0.8118, 0.8441], ["La", 0.3016, 0.4673, 0.9399], ["Y", 0.6753, 0.5255, 0.9336], ["Y", 0.7235, 0.2728, 0.7615], ["Y", 0.4456, 0.8629, 0.7658], ["O", 0.1826, 0.845, 0.619], ["O", 0.1222, 0.5312, 0.7115], ["La", 0.511, 0.8691, 0.9358], ["Y", 0.1344, 0.0948, 0.8374], ["O", 0.5553, 0.3451, 0.9065], ["Y", 0.7179, 0.8212, 0.8], ["O", 0.8525, 0.1637, 0.6159], ["O", 0.0216, 0.8482, 0.9084], ["O", 0.6779, 0.959, 0.7727], ["Y", 0.9281, 0.3092, 0.8176], ["O", 0.5139, 0.0239, 0.9651], ["O", 0.7108, 0.7101, 0.9044], ["O", 0.3656, 0.0062, 0.6946], ["O", 0.8252, 0.7452, 0.7268], ["O", 0.1818, 0.1593, 0.6849], ["O", 0.7157, 0.8648, 0.6782], ["O", 0.6753, 0.3156, 0.6193], ["Y", 0.8609, 0.3156, 0.645], ["O", 0.9303, 0.9163, 0.7887], ["Y", 0.7209, 0.9659, 0.6371], ["O", 0.0456, 0.2017, 0.8142], ["La", 0.882, 0.7118, 0.8697], ["O", 0.6953, 0.487, 0.853], ["O", 0.7096, 0.2933, 0.8075], ["Y", 0.1499, 0.183, 0.6405], ["O", 0.3909, 0.8789, 0.8095], ["O", 0.3412, 0.247, 0.8206], ["O", 0.9537, 0.6834, 0.8147], ["O", 0.4838, 0.1094, 0.7613], ["La", 0.4374, 0.3544, 0.8677], ["La", 0.261, 0.5495, 0.6444], ["O", 0.7248, 0.2806, 0.717], ["Y", 0.7477, 0.512, 0.8082], ["O", 0.3321, 0.1633, 0.6226], ["La", 0.0468, 0.6447, 0.9299], ["O", 0.3124, 0.7639, 0.6618], ["O", 0.0616, 0.3241, 0.6601], ["O", 0.6568, 0.3593, 0.9627], ["O", 0.0393, 0.7572, 0.6858], ["O", 0.1103, 0.9984, 0.7384], ["O", 0.5364, 0.954, 0.6149], ["La", 0.555, 0.6689, 0.7059], ["O", 0.5147, 0.5315, 0.9612], ["Y", 0.1718, 0.7377, 0.8226], ["Y", 0.8601, 0.8735, 0.935], ["O", 0.1176, 0.5134, 0.8136], ["O", 0.1067, 0.2962, 0.9633], ["O", 0.3838, 0.5106, 0.8965]]}, "definitions": "The barrier for holes is the channel's valence edge less the insulator's, and that for electrons is the insulator's conduction edge less the channel's. By our own rule, the glass's valence edge passes over one filled level for every 20 anions, which in oxides usually puts it 0.2 to 0.7 eV under the highest, and with nitrogen can put it further. Its conduction edge passes over up to as many empty levels that are spread over fewer than ten atoms.", "notes_on_the_results": {"known_limit": "Against 12 measured cases on GaN and SiC, ten of this method's conduction edges were within about 0.8 eV, as often high as low. MgO's was about 3 eV too low, and that of an oxide of Al and Ti 1.5 eV too high. So a change in the barrier for electrons between insulators was no better than predicting none. "}, "run_times": ["r²SCAN and HSE06 on the channel's crystal (4 atoms): 11 s on 16 vCPUs (Intel Xeon).", "melt, quench and vibrations of the glass with PET-MAD, 6 runs (95 atoms): 1,310 to 1,797 s each on 4 vCPUs (AMD EPYC).", "r²SCAN relaxation of the glass in the DFT code, 6 runs (95 atoms): 314 to 618 s each on 16 vCPUs (AMD EPYC, Intel Xeon).", "levels of the glass in the DFT code, once with HSE06 and twice with dielectric-dependent PBE0, 6 runs (95 atoms): 247 to 301 s each on 16 vCPUs (AMD EPYC).", "melt and quench of the insulator on the channel with PET-MAD, 10 runs (277 atoms): 703 to 1,420 s each on 16 vCPUs (AMD EPYC, Intel Xeon).", "r²SCAN relaxation of the stack in the DFT code, 10 runs (367 atoms): 525 to 2,185 s each on 16 vCPUs (AMD EPYC, Intel Xeon)."]}